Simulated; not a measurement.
{"formula": "KSrCoH6", "space_group": "F-43m", "property": "point defect", "of": {"defect": "interstitial Co"}, "method": {"name": "r²SCAN supercell at one k-point, searched from several starting structures in PBEsol, corrected for its size, and set against HSE06's band edges", "program": "VASP 6.6.1, with our DFT code for the band edges and the permittivity, and pydefect 0.10.1 for the correction"}, "notes": ["Only its likeliest places were calculated, so a lower one may have been missed. Only the nearest neighbours are listed, so longer bonds may be left out.", "The remaining notes are on the crystal's structure and ground state.", "The gap in r²SCAN is typically 20 to 30% too narrow, by our tests."], "caution": "Some of these results are doubtful; see the notes after them.", "structure": {"cell": {"a": 7.536}, "sites": [["K", "4a", 0, 0, 0], ["Sr", "4b", 0.5, 0.5, 0.5], ["Co", "4c", 0.25, 0.25, 0.25], ["H", "24g", 0.0448, 0.25, 0.25]], "relaxed_in": "r²SCAN", "starting_structure": "a calculated one, made by putting other elements into a structure from the Materials Project or the Crystallography Open Database and relaxing it with the learned potential PET-OMat"}, "values": {"stable_charges": null, "transition_levels": null, "formation_energy_with_fermi_level_at_valence_band_top_eV": null, "formation_energy_with_fermi_level_in_mid_gap_eV": null}, "ground_state": {"method": "r²SCAN", "program": "our DFT code", "energy_above_hull_meV_per_atom": 0, "magnetic_order": "none"}, "notes_on_the_results": {"notes": ["Charges from +3 to −3 were calculated, in a supercell of 72 atoms whose images lie 10.7 Å apart. There, at one mean-value k-point, away from Γ, VASP relaxed 31 defect structures with PBEsol, and then, with r²SCAN, the best at each charge that the defect held. A relaxation stops, often at its first step in the second functional, once it is predicted to gain under 4 meV more in the first or 8 meV in the second, and that gain is counted. One that runs out of steps may have up to 50 meV left. The size correction (after Kumagai and Oba) uses a static permittivity of 7.7.", "The band edges are HSE06's, by our DFT code, 4.4 eV apart. Aligned by the mean electrostatic potential, HSE06's valence-band top lies 1.50 eV below r²SCAN's, and its conduction-band bottom 0.50 eV above r²SCAN's, whose gap is 2.37 eV with the supercell's settings. Unless it is said below, a deep level stays put while those edges move, so its depth changes by that edge's shift.", "The defect's levels aren't settled, since at a charge of +3 and +2 a run didn't finish or didn't settle.", "The study goes on without counting those runs of the defect, so none of the numbers below is settled. That leaves no calculated state at a charge of +3, though one there may be stable. It may lie far lower, so any formation energy below may be far too high, and any charge beyond those that were calculated is a guess. As the Fermi level rises through the gap, the defect's charge goes from +2 to +1, then 0, then −1. (+2/+1) lies 1.44 eV above the valence-band top and 2.93 eV below the conduction-band bottom. (+1/0) lies 3.32 eV above the valence-band top and 1.06 eV below the conduction-band bottom. (0/−1) lies 4.05 eV above the valence-band top and 0.32 eV below the conduction-band bottom.", "At a charge of +2, with three unpaired electrons and 84% of the atoms' spin on one Co, it has 6 H at 1.91 to 1.94 Å. At a charge of +1, with two unpaired electrons and 84% of the atoms' spin on one Co, it has 6 H at 1.97 to 1.99 Å. At a charge of 0, with three unpaired electrons and 58% of the atoms' spin on one Co, it has 6 H at 2.00 Å. At a charge of −1, with two unpaired electrons and 85% of the atoms' spin on one Co, it has 6 H at 2.02 to 2.06 Å.", "Formation energy, not settled: 0.91 eV with the Fermi level in mid-gap (−2.72 eV at the valence-band top and 1.72 eV at the conduction-band bottom), with a chemical potential, counted from the element at 0 K, of 0.00 eV for Co, in equilibrium with elemental Co, solid KH from the Materials Project and solid Sr₂CoH₆ (structure by analogy). By these energies the crystal can't form from H₂ at 1000 K and 1 bar (−0.71 eV for H), so the growth that needs the least of that gas is taken, whether or not it is the best. Where the energy is below zero, the defect would form until it had moved the Fermi level.", "At a charge of +2 the defect can capture an electron from the conduction-band bottom, which frees 2.93 eV. Its luminescence isn't settled, since its levels aren't, so these numbers are only for information. The atoms then move, by 1.4 amu^½ Å in mass-weighted distance, and give 0.49 eV to phonons, so the emission peaks at 2.44 eV. Of that relaxation, 0.32 eV is the correction for the cell's size, mostly for the ions' polarisation beyond it. The motion and its forces are only those within the cell. By the forces that set off that motion, the phonons' mean energy is 123 meV, and so the Huang–Rhys factor is 4.0. That makes the band 0.58 eV wide at half its height in the cold, and 0.58 eV at 300 K. The two states' parabolas cross 3.1 eV up, which is the classical barrier to capture without light. Any error in HSE06's gap passes into these energies.", "At a charge of +3 and +2 at least one starting structure didn't settle, or rearranged the whole cell, and is left out. Where Co has a partly filled d or f shell, its levels are less sure, since r²SCAN misplaces such a shell. The spin isn't settled, since with four unpaired electrons the charge of −1 lies only about 0.15 eV higher than with two.", "These further numbers aren't settled. A state at a charge of +3 isn't counted, since the run of another spin didn't settle. If it is counted, then by r²SCAN's own states, at +3, +2, +1, 0, −1, −2 and −3, (+3/+2) lies 0.90 eV above the valence-band top."], "on_the_method": {"known_error": "This sort of defect wasn't checked systematically, but donors' levels deeper than 0.1 eV were 0.4 eV from measured ones on average, and anion vacancies' 0.6 eV; formation energies were 0.5 eV off for Schottky and Frenkel pairs, nearly all in halides, and a like calculation of neutral oxygen vacancies was 0.8 eV off."}}, "run_times": {"this_property": ["Our DFT code, r²SCAN single point (9 atoms, 5×5×5 k-mesh): 6 s on 4 vCPUs (Intel Xeon).", "Our DFT code, HSE06 single point with band energies (9 atoms, 5×5×5 k-mesh, bands at 2 k-points): 15 s on 16 vCPUs (Intel Xeon).", "Our DFT code, r²SCAN single point with band energies (9 atoms, 6×6×6 k-mesh, bands at 4 k-points): 9 s on 4 vCPUs (Intel Xeon).", "Our DFT code, r²SCAN DFPT Γ-point phonons, permittivity and Born charges with their ground state (9 atoms, 5×5×5 k-mesh, further k-points of its own for the field's response): 47 s on 4 vCPUs (Intel Xeon).", "pydefect, finite-size charge corrections, 35 runs: 1 to 4 s each on 4 vCPUs, summing to 78 s.", "Its runs, timed or not, include those on the perfect crystal, and any on an element, but not those behind its hull of competing phases."]}}